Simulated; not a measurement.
{"formula": "Ag(BF4)Cl", "space_group": "P4/nmm", "property": "band gap", "method": {"name": "HSE06, without phonons or spin–orbit coupling", "program": "dft", "known_error": "We have no test on such magnets, and in our tests on 44 magnetic insulators of 3d metals HSE06 missed the measured gap by 0.7 eV on average."}, "notes": ["Whether the gap is direct is judged in the zone of the magnetic cell, which is twice as large as the crystal's primitive cell and folds its bands.", "The remaining notes are on the crystal's structure and ground state.", "r²SCAN can choose the wrong magnetic order, or give one to a crystal that really has none."], "values": {"band_gap_eV": 1.42, "gap_type": "indirect", "least_direct_gap_eV": 1.53, "sizes_of_the_largest_moments_within_atomic_spheres_μB": {"Ag": 0.39}}, "structure": {"origin_choice": 2, "cell": {"a": 6.892, "c": 4.738}, "sites": [["Ag", "2c", 0.25, 0.25, 0.1562], ["B", "2a", 0.75, 0.25, 0], ["Cl", "2c", 0.25, 0.25, 0.6578], ["F", "8i", 0.25, 0.5858, 0.1745]], "relaxed_in": "r²SCAN", "starting_structure": "a calculated one, made by putting other elements into a structure from the Materials Project or the Crystallography Open Database and relaxing it with the learned potential PET-OMat"}, "ground_state": {"method": "r²SCAN", "program": "dft", "energy_above_hull_meV_per_atom": 49, "band_gap_eV": 0.19, "magnetic_order": "antiferromagnetic"}, "run_times": {"this_property": ["HSE06 single point with band energies, 2 runs (28 atoms, 3×3×3 k-mesh, spin-polarised): 2.6 min (bands at 16 k-points) and 3.5 min (bands at 6 k-points) on 16 vCPUs (Intel Xeon)."]}}